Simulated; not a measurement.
{"formula": "Rb2LiAsI6", "space_group": "I4", "property": "relaxed structure and formation energy", "method": {"name": "r²SCAN+rVV10", "program": "our DFT code"}, "notes": ["A learned potential took the relaxation's first steps, and DFT finished it. No distortion of lower symmetry was looked for, except any that an order of spins or orbitals brings, so the crystal may be unstable against one.", "The values with spin–orbit coupling rest on a further run, with no atom moved. All the others leave it out. In our tests on six compounds, our DFT code and VASP differed by 0.01 eV per atom on average in the coupling's effect on the formation energy.", "The hull is built from a list of measured and predicted phases of these elements, in the same method. Most of those were relaxed by a learned potential and then loosely by DFT, which in a few left the potential's cell as it was.", "A label such as I1 counts that element's sites, in the structure's order.", "The formation energy is relative to bcc Rb, bcc Li, grey As and solid I₂.", "Our list of phases has no other structure of this formula, so none was compared.", "The gap of a halide in r²SCAN+rVV10 is typically 25 to 35% too narrow, by our tests.", "With spin–orbit coupling a gap in r²SCAN+rVV10 is usually too narrow, so it needn't be nearer the real one than the gap without."], "structure": {"cell": {"a": 7.83, "c": 12.407}, "sites": [["Rb", "4b", 0, 0.5, 0], ["Li", "2a", 0, 0, 0.2052], ["As", "2a", 0, 0, 0.7405], ["I", "2a", 0, 0, 0.5181], ["I", "2a", 0, 0, 0.9841], ["I", "8c", 0.1878, 0.6906, 0.251]], "relaxed_in": "r²SCAN+rVV10", "before_relaxation": {"source": "a calculated one from the Alexandria database", "space_group": "I4", "cell": {"a": 7.958, "c": 12.834}, "sites": [["Rb", "4b", 0, 0.5, 0], ["Li", "2a", 0, 0, 0.1986], ["As", "2a", 0, 0, 0.7421], ["I", "2a", 0, 0, 0.5267], ["I", "2a", 0, 0, 0.9829], ["I", "8c", 0.1896, 0.6916, 0.2517]]}}, "values": {"formation_energy_eV_per_atom": -1.026, "energy_above_hull_meV_per_atom": 31, "cohesive_energy_eV_per_atom": 2.53, "band_gap_eV": 2.19, "gap_is_direct": false, "least_direct_gap_eV": 2.31, "density_g_per_cm3": 4.43, "volume_Å3_per_atom": 38.03, "magnetic_order": "none", "formation_energy_with_spin_orbit_eV_per_atom": -1.014, "band_gap_with_spin_orbit_eV": 2.05, "least_direct_gap_with_spin_orbit_eV": 2.17, "dimensions_of_bonding": 3, "is_polar": true, "nearest_neighbours_Å": {"Li–I": 2.74, "As–I": 2.76, "Rb–I": 3.73}, "neighbours": {"Rb": "8 I (2 at 3.73, 2 at 3.75 and 4 at 3.92 Å) [4 more I at 4.62 to 4.64 Å]", "Li": "5 I (1 at 2.74 and 4 at 2.89 Å) [LiI₅ square pyramid]", "As": "6 I (1 at 2.76, 4 at 2.87 and 1 at 3.02 Å) [AsI₆ octahedron]", "I1": "1 As at 2.76 Å and 4 Rb at 3.92 Å", "I2": "1 Li at 2.74 Å, 1 As at 3.02 Å and 4 Rb at 3.92 Å", "I3": "1 As at 2.87 Å, 1 Li at 2.89 Å and 2 Rb at 3.73 and 3.75 Å"}, "lowest_mixture_of_other_formulas": [{"formula": "Rb3As2I9", "space_group": "P6_3/mmc", "share_of_atoms": 0.7, "formation_energy_eV_per_atom": -0.873, "structure_is_from": "Alexandria"}, {"formula": "LiI", "space_group": "Fm-3m", "share_of_atoms": 0.15, "formation_energy_eV_per_atom": -1.365, "structure_is_from": "the Materials Project"}, {"formula": "Rb2LiI3", "space_group": "Pnma", "share_of_atoms": 0.15, "formation_energy_eV_per_atom": -1.609, "structure_is_from": "Alexandria"}], "energy_above_that_mixture_meV_per_atom": 31}, "notes_on_the_results": {"notes": ["Through its 5 I, Li shares corners with 5 As. Through its 6 I, As shares corners with 5 Li. That count leaves out Rb.", "No moments survive from a start with parallel spins.", "The band gap is indirect, from a point near k = (0.17, 0.11, 0.92) to the zone-boundary point k = (0.5, 0, 0.5). The least direct gap lies at the zone-boundary point k = (0.5, 0, 0.5). Here k is in the reciprocal axes of the conventional cell."], "on_the_method": {"known_error": "On compounds with a large volume per atom in our tests, it missed measured formation enthalpies by 0.06 eV per atom and volumes by 1.7% on average. Its competing phases and elements may have used any of our builds. Put on one zero, their energies agreed within 0.13 meV per atom in nine of ten, but about one magnetic run in fifty ended in another state."}}, "run_times": {"relaxation_and_ground_state": ["The learned potential PET-MAD, first guess at the structure, which DFT may not use (10 atoms): 12 s on 4 vCPUs (AMD EPYC).", "Our DFT code, r²SCAN+rVV10 single point, 2 runs (10 atoms): 6 s (16 k-points) and 8 s (3×3×3 k-mesh, spin-polarised) on 4 vCPUs (AMD EPYC).", "Our DFT code, r²SCAN+rVV10 relaxation (10 atoms, 3×3×3 k-mesh, 7 steps): 13 s on 4 vCPUs (AMD EPYC).", "Our DFT code, r²SCAN+rVV10 relaxation (10 atoms, 5×5×5 k-mesh, 2 steps): 8 s on 16 vCPUs (Intel Xeon).", "Our DFT code, r²SCAN+rVV10 single point with band energies, 2 runs (10 atoms, 3×3×3 k-mesh): 6 s (bands at 36 k-points) and 6 s (bands at 37 k-points) on 16 vCPUs (AMD EPYC).", "Our DFT code, r²SCAN+rVV10+SOC single point with band energies, 2 runs (10 atoms, 16 k-points): 11 s (with a search for the band edges over many further k-points) and 13 s (bands at 10 k-points) on 16 vCPUs.", "Together these used 14 vCPU-minutes."]}}